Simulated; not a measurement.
{"formula": "ScCrO4", "space_group": "C222_1", "property": "band gap", "method": {"name": "HSE06, without phonons or spin–orbit coupling", "program": "dft", "known_error": "In our tests on 44 magnetic insulators of 3d metals, HSE06 missed the measured gap, mostly an edge of absorption, by 0.7 eV on average, and was usually too wide."}, "notes": ["The least direct gap is taken within one spin.", "HSE06 can hold up moments and open a false gap in a compound that is really a metal, as many with one d electron or a mixed valence are.", "Coordinates of k are in the reciprocal axes of the conventional cell.", "The remaining notes are on the crystal's structure and ground state.", "r²SCAN+U can choose the wrong magnetic order, or give one to a crystal that really has none.", "With a U, an order of the d orbitals can distort a crystal far more than it really does."], "caution": "The crystal's structure or ground state is in some doubt; see the notes after the results.", "values": {"band_gap_eV": 1.79, "gap_type": "indirect", "valence_top_at": "zone-boundary point k = (0.5, 0.5, 0)", "conduction_bottom_at": "Γ", "least_direct_gap_eV": 1.91, "least_direct_gap_at": "zone-boundary point k = (0.5, 0.5, 0)", "sizes_of_the_largest_moments_within_atomic_spheres_μB": {"Cr": 0.78}}, "structure": {"cell": {"a": 5.645, "b": 8.278, "c": 6.522}, "sites": [["Sc", "4a", 0.0019, 0, 0], ["Cr", "4b", 0, 0.3612, 0.25], ["O", "8c", 0.0029, 0.2524, 0.0388], ["O", "8c", 0.2391, 0.0232, 0.7479]], "relaxed_in": "r²SCAN+U (U = 1 eV on Cr)", "starting_structure": "a calculated one from the Alexandria database"}, "ground_state": {"method": "r²SCAN+U", "program": "dft", "energy_above_hull_meV_per_atom": 85, "band_gap_eV": 0.21, "magnetic_order": "ferromagnetic", "kind_of_order_is_decided_in_this_method": false}, "notes_on_the_results": {"notes": ["Both edges belong to the majority spin.", "The remaining notes are on the crystal's structure and ground state.", "The crystal's structure is within 0.1 Å of space group Cmcm.", "The crystal's relaxation began in space group Cmcm with 12 atoms in the primitive cell, and didn't keep that symmetry.", "Another structure of this formula, one built by analogy with a form of ScVO₄, in space group I4_1/amd, lies 27 meV per atom below the crystal.", "The magnetic order is undecided, since the lowest states are too close to rank with confidence.", "The gap depends on the order: in r²SCAN+U and on the same k-points, another state, with opposed spins and no net moment, has a gap that is 0.21 eV wider."]}, "run_times": {"this_property": ["HSE06 single point with band energies, 2 runs (12 atoms, 48 k-points, spin-polarised): 32 s (bands at 3 k-points) and 39 s (bands at 5 k-points) on 16 vCPUs (AMD EPYC)."]}}